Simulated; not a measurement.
{"series": "exchange with a surface group, as the crystal changes (reaction: H₂O(g) + CH₃* → OH* + CH₄(g); face: (0001); cover of the other sites: H; other atom's group: H)", "what_changes": "the crystal", "about": "These values are gathered from the members' own records, and the series may have further members that aren't given here. A pair of members is compared in the methods that have both. The methods disagree on it if two put it in opposite orders, each by more than any stated margin, and it's otherwise too close to tell if one is within that margin. Signs are counted likewise. A percentage is null where the mean size is within the margin. Agreement between methods doesn't show that they're right.", "quantities": [{"quantity": "the barrier from the lowest earlier minimum on the surface to the saddle, in eV", "methods_and_checks": ["Plane-wave PAW DFT on slabs in the DFT code, with no zero-point terms. A learned potential proposed the structures, r²SCAN+rVV10 converged them, and any other method is a single point on those. This sort of step hasn't been checked against measurements. Where 17 of our saddles' energies from the gas were set against experiments, mostly for small molecules on silicon and metals, r²SCAN+rVV10 was off by 0.38 eV on average (70% of their mean size), and too low in 16. On the same structures the error was 0.30 eV (55%) in rev-vdW-DF2, 0.28 eV (51%) in RPBE. RPBE has no dispersion term, so can put a state that dispersion binds, as it does a large adsorbed molecule, far too high. The methods' agreement is therefore also counted without it."], "members": [{"member": "GaN, at a surface Ga atom, with one top atom in four uncovered", "r²SCAN+rVV10": 0.82, "HSE06-D3(BJ)": 0.91, "rev-vdW-DF2": 0.81, "RPBE": 0.88, "ωB97M-V": 1.01}, {"member": "InN, at a surface In atom, with one top atom in four uncovered", "r²SCAN+rVV10": 0.73, "HSE06-D3(BJ)": 0.84, "rev-vdW-DF2": 0.72, "RPBE": 0.8, "ωB97M-V": 0.93}], "agreement": {"margin": 0.03, "all methods but RPBE": {"on_each_member's_sign": {"agree": 2, "disagree": 0}, "on_each_pair's_order": {"agree": 1, "disagree": 0}}, "all methods": {"on_each_member's_sign": {"agree": 2, "disagree": 0}, "on_each_pair's_order": {"agree": 1, "disagree": 0}}, "HSE06-D3(BJ) against r²SCAN+rVV10": {"on_each_member's_sign": {"agree": 2, "disagree": 0}, "on_each_pair's_order": {"agree": 1, "disagree": 0}, "mean_difference": 0.1, "mean_absolute_difference_as_percent_of_the_mean_size": 12.9, "mean_absolute_difference_in_changes_between_members_as_percent_of_their_mean_size": 22.2}, "rev-vdW-DF2 against r²SCAN+rVV10": {"on_each_member's_sign": {"agree": 2, "disagree": 0}, "on_each_pair's_order": {"agree": 1, "disagree": 0}, "mean_difference": -0.01, "mean_absolute_difference_as_percent_of_the_mean_size": 1.3, "mean_absolute_difference_in_changes_between_members_as_percent_of_their_mean_size": 0.0}, "ωB97M-V against r²SCAN+rVV10": {"on_each_member's_sign": {"agree": 2, "disagree": 0}, "on_each_pair's_order": {"agree": 1, "disagree": 0}, "mean_difference": 0.195, "mean_absolute_difference_as_percent_of_the_mean_size": 25.2, "mean_absolute_difference_in_changes_between_members_as_percent_of_their_mean_size": 11.1}, "RPBE against r²SCAN+rVV10": {"on_each_member's_sign": {"agree": 2, "disagree": 0}, "on_each_pair's_order": {"agree": 1, "disagree": 0}, "mean_difference": 0.065, "mean_absolute_difference_as_percent_of_the_mean_size": 8.4, "mean_absolute_difference_in_changes_between_members_as_percent_of_their_mean_size": 11.1}}}, {"quantity": "the largest rise on the whole way from the reactants to the products, any desorption included, in eV", "methods_and_checks": ["Plane-wave PAW DFT on slabs in the DFT code, with no zero-point terms. A learned potential proposed the structures, r²SCAN+rVV10 converged them, and any other method is a single point on those. This sort of step hasn't been checked against measurements. Where 17 of our saddles' energies from the gas were set against experiments, mostly for small molecules on silicon and metals, r²SCAN+rVV10 was off by 0.38 eV on average (70% of their mean size), and too low in 16. On the same structures the error was 0.30 eV (55%) in rev-vdW-DF2, 0.28 eV (51%) in RPBE. RPBE has no dispersion term, so can put a state that dispersion binds, as it does a large adsorbed molecule, far too high. The methods' agreement is therefore also counted without it."], "members": [{"member": "GaN, at a surface Ga atom, with one top atom in four uncovered", "r²SCAN+rVV10": 0.82, "HSE06-D3(BJ)": 0.91, "rev-vdW-DF2": 0.81, "RPBE": 0.88, "ωB97M-V": 1.01}, {"member": "InN, at a surface In atom, with one top atom in four uncovered", "r²SCAN+rVV10": 0.73, "HSE06-D3(BJ)": 0.84, "rev-vdW-DF2": 0.72, "RPBE": 0.8, "ωB97M-V": 0.93}], "agreement": {"margin": 0.03, "all methods but RPBE": {"on_each_member's_sign": {"agree": 2, "disagree": 0}, "on_each_pair's_order": {"agree": 1, "disagree": 0}}, "all methods": {"on_each_member's_sign": {"agree": 2, "disagree": 0}, "on_each_pair's_order": {"agree": 1, "disagree": 0}}, "HSE06-D3(BJ) against r²SCAN+rVV10": {"on_each_member's_sign": {"agree": 2, "disagree": 0}, "on_each_pair's_order": {"agree": 1, "disagree": 0}, "mean_difference": 0.1, "mean_absolute_difference_as_percent_of_the_mean_size": 12.9, "mean_absolute_difference_in_changes_between_members_as_percent_of_their_mean_size": 22.2}, "rev-vdW-DF2 against r²SCAN+rVV10": {"on_each_member's_sign": {"agree": 2, "disagree": 0}, "on_each_pair's_order": {"agree": 1, "disagree": 0}, "mean_difference": -0.01, "mean_absolute_difference_as_percent_of_the_mean_size": 1.3, "mean_absolute_difference_in_changes_between_members_as_percent_of_their_mean_size": 0.0}, "ωB97M-V against r²SCAN+rVV10": {"on_each_member's_sign": {"agree": 2, "disagree": 0}, "on_each_pair's_order": {"agree": 1, "disagree": 0}, "mean_difference": 0.195, "mean_absolute_difference_as_percent_of_the_mean_size": 25.2, "mean_absolute_difference_in_changes_between_members_as_percent_of_their_mean_size": 11.1}, "RPBE against r²SCAN+rVV10": {"on_each_member's_sign": {"agree": 2, "disagree": 0}, "on_each_pair's_order": {"agree": 1, "disagree": 0}, "mean_difference": 0.065, "mean_absolute_difference_as_percent_of_the_mean_size": 8.4, "mean_absolute_difference_in_changes_between_members_as_percent_of_their_mean_size": 11.1}}}, {"quantity": "the saddle's energy from the gas, in eV", "methods_and_checks": ["Plane-wave PAW DFT on slabs in the DFT code, with no zero-point terms. A learned potential proposed the structures, r²SCAN+rVV10 converged them, and any other method is a single point on those. This sort of step hasn't been checked against measurements. Where 17 of our saddles' energies from the gas were set against experiments, mostly for small molecules on silicon and metals, r²SCAN+rVV10 was off by 0.38 eV on average (70% of their mean size), and too low in 16. On the same structures the error was 0.30 eV (55%) in rev-vdW-DF2, 0.28 eV (51%) in RPBE. RPBE has no dispersion term, so can put a state that dispersion binds, as it does a large adsorbed molecule, far too high. The methods' agreement is therefore also counted without it."], "members": [{"member": "GaN, at a surface Ga atom, with one top atom in four uncovered", "r²SCAN+rVV10": -0.59, "HSE06-D3(BJ)": -0.42, "rev-vdW-DF2": -0.37, "RPBE": 0.2, "ωB97M-V": -0.38}, {"member": "InN, at a surface In atom, with one top atom in four uncovered", "r²SCAN+rVV10": -0.41, "HSE06-D3(BJ)": -0.24, "rev-vdW-DF2": -0.2, "RPBE": 0.31, "ωB97M-V": -0.23}], "agreement": {"margin": 0.03, "all methods but RPBE": {"on_each_member's_sign": {"agree": 2, "disagree": 0}, "on_each_pair's_order": {"agree": 1, "disagree": 0}}, "all methods": {"on_each_member's_sign": {"agree": 0, "disagree": 2}, "on_each_pair's_order": {"agree": 1, "disagree": 0}}, "HSE06-D3(BJ) against r²SCAN+rVV10": {"on_each_member's_sign": {"agree": 2, "disagree": 0}, "on_each_pair's_order": {"agree": 1, "disagree": 0}, "mean_difference": 0.17, "mean_absolute_difference_as_percent_of_the_mean_size": 34.0, "mean_absolute_difference_in_changes_between_members_as_percent_of_their_mean_size": 0.0}, "rev-vdW-DF2 against r²SCAN+rVV10": {"on_each_member's_sign": {"agree": 2, "disagree": 0}, "on_each_pair's_order": {"agree": 1, "disagree": 0}, "mean_difference": 0.215, "mean_absolute_difference_as_percent_of_the_mean_size": 43.0, "mean_absolute_difference_in_changes_between_members_as_percent_of_their_mean_size": 5.6}, "ωB97M-V against r²SCAN+rVV10": {"on_each_member's_sign": {"agree": 2, "disagree": 0}, "on_each_pair's_order": {"agree": 1, "disagree": 0}, "mean_difference": 0.195, "mean_absolute_difference_as_percent_of_the_mean_size": 39.0, "mean_absolute_difference_in_changes_between_members_as_percent_of_their_mean_size": 16.7}, "RPBE against r²SCAN+rVV10": {"on_each_member's_sign": {"agree": 0, "disagree": 2}, "on_each_pair's_order": {"agree": 1, "disagree": 0}, "mean_difference": 0.755, "mean_absolute_difference_as_percent_of_the_mean_size": 151.0, "mean_absolute_difference_in_changes_between_members_as_percent_of_their_mean_size": 38.9}}}, {"quantity": "the adsorption energy, in eV", "methods_and_checks": ["Plane-wave PAW DFT on slabs in the DFT code, with no zero-point terms. A learned potential proposed the structures, r²SCAN+rVV10 converged them, and any other method is a single point on those. This sort of step hasn't been checked against measurements. Where 17 of our saddles' energies from the gas were set against experiments, mostly for small molecules on silicon and metals, r²SCAN+rVV10 was off by 0.38 eV on average (70% of their mean size), and too low in 16. On the same structures the error was 0.30 eV (55%) in rev-vdW-DF2, 0.28 eV (51%) in RPBE. RPBE has no dispersion term, so can put a state that dispersion binds, as it does a large adsorbed molecule, far too high. The methods' agreement is therefore also counted without it."], "members": [{"member": "GaN, at a surface Ga atom, with one top atom in four uncovered", "r²SCAN+rVV10": -1.41, "HSE06-D3(BJ)": -1.33, "rev-vdW-DF2": -1.18, "RPBE": -0.68, "ωB97M-V": -1.39}, {"member": "InN, at a surface In atom, with one top atom in four uncovered", "r²SCAN+rVV10": -1.14, "HSE06-D3(BJ)": -1.07, "rev-vdW-DF2": -0.92, "RPBE": -0.49, "ωB97M-V": -1.17}], "agreement": {"margin": 0.03, "all methods but RPBE": {"on_each_member's_sign": {"agree": 2, "disagree": 0}, "on_each_pair's_order": {"agree": 1, "disagree": 0}}, "all methods": {"on_each_member's_sign": {"agree": 2, "disagree": 0}, "on_each_pair's_order": {"agree": 1, "disagree": 0}}, "HSE06-D3(BJ) against r²SCAN+rVV10": {"on_each_member's_sign": {"agree": 2, "disagree": 0}, "on_each_pair's_order": {"agree": 1, "disagree": 0}, "mean_difference": 0.075, "mean_absolute_difference_as_percent_of_the_mean_size": 5.9, "mean_absolute_difference_in_changes_between_members_as_percent_of_their_mean_size": 3.7}, "rev-vdW-DF2 against r²SCAN+rVV10": {"on_each_member's_sign": {"agree": 2, "disagree": 0}, "on_each_pair's_order": {"agree": 1, "disagree": 0}, "mean_difference": 0.225, "mean_absolute_difference_as_percent_of_the_mean_size": 17.6, "mean_absolute_difference_in_changes_between_members_as_percent_of_their_mean_size": 3.7}, "ωB97M-V against r²SCAN+rVV10": {"on_each_member's_sign": {"agree": 2, "disagree": 0}, "on_each_pair's_order": {"agree": 1, "disagree": 0}, "mean_difference": -0.005, "mean_absolute_difference_as_percent_of_the_mean_size": 2.0, "mean_absolute_difference_in_changes_between_members_as_percent_of_their_mean_size": 18.5}, "RPBE against r²SCAN+rVV10": {"on_each_member's_sign": {"agree": 2, "disagree": 0}, "on_each_pair's_order": {"agree": 1, "disagree": 0}, "mean_difference": 0.69, "mean_absolute_difference_as_percent_of_the_mean_size": 54.1, "mean_absolute_difference_in_changes_between_members_as_percent_of_their_mean_size": 29.6}}}, {"quantity": "the reaction energy, in eV", "methods_and_checks": ["Plane-wave PAW DFT on slabs in the DFT code, with no zero-point terms. A learned potential proposed the structures, r²SCAN+rVV10 converged them, and any other method is a single point on those. This sort of step hasn't been checked against measurements. Where 17 of our saddles' energies from the gas were set against experiments, mostly for small molecules on silicon and metals, r²SCAN+rVV10 was off by 0.38 eV on average (70% of their mean size), and too low in 16. On the same structures the error was 0.30 eV (55%) in rev-vdW-DF2, 0.28 eV (51%) in RPBE. RPBE has no dispersion term, so can put a state that dispersion binds, as it does a large adsorbed molecule, far too high. The methods' agreement is therefore also counted without it."], "members": [{"member": "GaN, at a surface Ga atom, with one top atom in four uncovered", "r²SCAN+rVV10": -0.74, "HSE06-D3(BJ)": -0.57, "rev-vdW-DF2": -0.66, "RPBE": -0.64, "ωB97M-V": -0.66}, {"member": "InN, at a surface In atom, with one top atom in four uncovered", "r²SCAN+rVV10": -1.0, "HSE06-D3(BJ)": -0.76, "rev-vdW-DF2": -0.85, "RPBE": -0.8, "ωB97M-V": -0.89}], "agreement": {"margin": 0.03, "all methods but RPBE": {"on_each_member's_sign": {"agree": 2, "disagree": 0}, "on_each_pair's_order": {"agree": 1, "disagree": 0}}, "all methods": {"on_each_member's_sign": {"agree": 2, "disagree": 0}, "on_each_pair's_order": {"agree": 1, "disagree": 0}}, "HSE06-D3(BJ) against r²SCAN+rVV10": {"on_each_member's_sign": {"agree": 2, "disagree": 0}, "on_each_pair's_order": {"agree": 1, "disagree": 0}, "mean_difference": 0.205, "mean_absolute_difference_as_percent_of_the_mean_size": 23.6, "mean_absolute_difference_in_changes_between_members_as_percent_of_their_mean_size": 26.9}, "rev-vdW-DF2 against r²SCAN+rVV10": {"on_each_member's_sign": {"agree": 2, "disagree": 0}, "on_each_pair's_order": {"agree": 1, "disagree": 0}, "mean_difference": 0.115, "mean_absolute_difference_as_percent_of_the_mean_size": 13.2, "mean_absolute_difference_in_changes_between_members_as_percent_of_their_mean_size": 26.9}, "ωB97M-V against r²SCAN+rVV10": {"on_each_member's_sign": {"agree": 2, "disagree": 0}, "on_each_pair's_order": {"agree": 1, "disagree": 0}, "mean_difference": 0.095, "mean_absolute_difference_as_percent_of_the_mean_size": 10.9, "mean_absolute_difference_in_changes_between_members_as_percent_of_their_mean_size": 11.5}, "RPBE against r²SCAN+rVV10": {"on_each_member's_sign": {"agree": 2, "disagree": 0}, "on_each_pair's_order": {"agree": 1, "disagree": 0}, "mean_difference": 0.15, "mean_absolute_difference_as_percent_of_the_mean_size": 17.2, "mean_absolute_difference_in_changes_between_members_as_percent_of_their_mean_size": 38.5}}}]}